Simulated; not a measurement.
{"formula": "K3Tl3CaBr8", "space_group": "R-3m", "property": "Bader charges", "method": {"name": "r²SCAN+rVV10, with Bader's analysis of the density", "program": "our DFT code", "known_error": "In our tests on over 100 crystals, our DFT code's and VASP's mean charges of an element differed by 0.01 e in the median, and by about 0.3 e at most, in perchlorates, where our DFT code's match a calculation with all the electrons."}, "notes": ["A Bader charge is not an oxidation state: in a salt it's usually smaller, and in an alloy it also counts how the atoms share the space.", "Our own script averages the atoms' charges, and gives any maximum of the density on a bond between two like atoms of a non-metal or metalloid to those atoms.", "The values leave out spin–orbit coupling.", "The remaining notes are on the crystal's structure and ground state.", "Without spin–orbit coupling, the gap in r²SCAN+rVV10 of a halide of Tl or Pb is typically about 10% too narrow.", "With spin–orbit coupling a gap in r²SCAN+rVV10 is usually too narrow, so it needn't be nearer the real one than the gap without."], "structure": {"cell": {"a": 9.211, "c": 22.836}, "sites": [["K", "9d", 0.5, 0, 0.5], ["Tl", "9e", 0.5, 0, 0], ["Ca", "3b", 0, 0, 0.5], ["Br", "6c", 0, 0, 0.2474], ["Br", "18h", 0.1496, 0.8504, 0.573]], "relaxed_in": "r²SCAN+rVV10", "starting_structure": "a calculated one from the Alexandria database"}, "values": {"mean_charges_e": {"K": 0.84, "Tl": 0.68, "Ca": 1.56, "Br": -0.77}, "mean_basin_volumes_Å3": {"K": 21.9, "Tl": 33.3, "Ca": 13.9, "Br": 42.4}}, "ground_state": {"method": "r²SCAN+rVV10", "program": "our DFT code", "energy_above_hull_meV_per_atom": 30, "magnetic_order": "none"}, "notes_on_the_results": {"notes": ["The basins leave out 7% of the cell, where the density is under 0.001 electrons per bohr³."]}, "run_times": {"this_property": ["Our DFT code, r²SCAN+rVV10 single point with Bader charges (15 atoms, 4×4×4 k-mesh): 39 s on 4 vCPUs (Intel Xeon)."]}}